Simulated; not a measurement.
{"formula": "BaMnAsF", "space_group": "P4/nmm", "property": "lattice thermal conductivity", "of": {"temperature_K": 300}, "method": {"name": "the phonons' Boltzmann equation with three-phonon, four-phonon and isotope scattering but none by spins, and wave-like tunnelling between branches, on forces from r²SCAN", "program": "The DFT code, phono3py 4.13 and FourPhonon 1.3, with our own scripts for the force constants", "known_error": "In our test of r²SCAN near 300 K on 44 crystals that are bonded in three dimensions, it lay typically 13% above single crystals' measured values and 50% above polycrystals', and one in ten was off by a factor of 2. None of those was a metal or a magnet, or held hydrogen."}, "notes": ["The crystal is taken as perfectly ordered, and any mixing of its elements on one kind of site, as in a solid solution, would usually lower the conductivity, and greatly if their masses differ widely.", "The conductivity is a mean over directions, for the perfect lattice as it is at 0 K, whether or not that survives to this temperature.", "The force constants were fitted to the forces in 90 randomly displaced supercells, with Born charges found by perturbation theory with PBEsol+U, on the crystal as relaxed in that, with a U of 3.9 eV on Mn.", "The forces are those of the antiferromagnetic state that was calculated, at 0 K. Heat that the spins carry is left out, and so is their scattering of phonons. That scattering would lower the lattice's part, above all where the spins are disordered. In our test at 300 K, MnF₂, MnO and MnTe, and NiO and Fe₂O₃ with a U, came out at 0.7 to 1.4 times their measured conductivities, but Cr₂O₃ at 3.4 times.", "The strongest bonds set the cubic forces' share, which says little of a loosely held atom.", "The carriers' medians are weighted by the heat that each mode carries, and that of the free path needn't be the product of the other two. These medians follow whichever modes still carry the heat, so more scattering can raise them.", "Branches are counted from the lowest at each wavevector.", "The phonons' mesh has 1,183 wavevectors, and a listed mode's share of the heat is that of all its equivalent wavevectors together. The modes nearest Γ also stand for the longer waves that the mesh misses, so their shares, and those of the lowest frequencies, depend on the mesh.", "Tunnelling between branches is in the conductivity, and is left out of the shares of the heat and of the medians.", "The grains' walls are taken to scatter every phonon. The values by axis within one grain have the bulk crystal's tunnelling.", "The heat capacity and the diffusivity too are the vibrations' alone.", "Wavevectors q are in the reciprocal axes of the conventional cell.", "The remaining notes are on the crystal's structure and ground state.", "r²SCAN can choose the wrong magnetic order, or give one to a crystal that really has none."], "caution": "The crystal's structure or ground state is in some doubt; see the notes after the results.", "structure": {"origin_choice": 2, "cell": {"a": 4.266, "c": 9.606}, "sites": [["Ba", "2c", 0.25, 0.25, 0.3391], ["Mn", "2a", 0.75, 0.25, 0], ["As", "2c", 0.25, 0.25, 0.8492], ["F", "2b", 0.75, 0.25, 0.5]], "relaxed_in": "r²SCAN", "starting_structure": "a calculated one from the Open Quantum Materials Database"}, "values": {"conductivity_W_per_m_K": 6.2, "conductivity_by_axis_W_per_m_K": {"a": 7.2, "b": 7.2, "c": 4.2}, "isotopically_pure_conductivity_W_per_m_K": 6.2, "conductivity_in_100_nm_grains_W_per_m_K": 4.0, "conductivity_by_axis_within_one_100_nm_grain_W_per_m_K": {"a": 4.8, "b": 4.8, "c": 2.3}, "frequency_below_which_heat_is_carried_in_100_nm_grains_cm-1": {"50%": 67, "90%": 171}, "percent_of_heat_by_the_lowest_three_branches_in_100_nm_grains": 55, "lattice_thermal_diffusivity_mm2_per_s": 3.4, "isochoric_heat_capacity_MJ_per_m3_K": 1.79, "heat_carriers": {"median_free_path_nm": 33, "median_speed_km_per_s": 2.0, "median_lifetime_ps": 15, "percent_of_heat_capacity_that_carries_half_the_heat": 2.0}, "frequency_below_which_heat_is_carried_cm-1": {"50%": 54, "90%": 122}, "percent_of_heat_by_frequency_cm-1": {"0 to 20": 12, "20 to 40": 26, "40 to 60": 22, "60 to 80": 15, "80 to 100": 11, "100 to 120": 5, "120 to 140": 2, "140 to 160": 1, "160 to 180": 1, "180 to 200": 1, "over 200": 5}, "percent_of_heat_by_branch": {"1": 24, "2": 19, "3": 25, "4": 4, "5": 6, "6": 4, "7 to 24": 18}, "modes_that_carry_the_most_heat": [{"branch": 3, "at": "q = (1/13, 0, 0)", "equivalent_wavevectors": 4, "frequency_cm-1": 27, "speed_km_per_s": 4.3, "lifetime_ps": 93, "percent_of_heat": 4.6}, {"branch": 3, "at": "q = (0, 0, 1/7)", "equivalent_wavevectors": 2, "frequency_cm-1": 18, "speed_km_per_s": 3.7, "lifetime_ps": 260, "percent_of_heat": 3.5}, {"branch": 1, "at": "q = (1/13, 0, 1/7)", "equivalent_wavevectors": 8, "frequency_cm-1": 17, "speed_km_per_s": 2.1, "lifetime_ps": 170, "percent_of_heat": 3.3}, {"branch": 2, "at": "q = (1/13, 1/13, 0)", "equivalent_wavevectors": 4, "frequency_cm-1": 24, "speed_km_per_s": 2.7, "lifetime_ps": 130, "percent_of_heat": 2.1}, {"branch": 3, "at": "q = (1/13, 0, 1/7)", "equivalent_wavevectors": 8, "frequency_cm-1": 34, "speed_km_per_s": 4.2, "lifetime_ps": 27, "percent_of_heat": 2.0}, {"branch": 1, "at": "q = (1/13, 0, 0)", "equivalent_wavevectors": 4, "frequency_cm-1": 14, "speed_km_per_s": 2.3, "lifetime_ps": 140, "percent_of_heat": 2.0}, {"branch": 3, "at": "q = (1/13, 1/13, 0)", "equivalent_wavevectors": 4, "frequency_cm-1": 34, "speed_km_per_s": 3.9, "lifetime_ps": 47, "percent_of_heat": 1.6}, {"branch": 2, "at": "q = (1/13, 1/13, 1/7)", "equivalent_wavevectors": 8, "frequency_cm-1": 27, "speed_km_per_s": 2.6, "lifetime_ps": 52, "percent_of_heat": 1.4}], "heat_capacity_weighted_anharmonic_linewidth_percent_of_frequency": 1.2, "cubic_forces_at_classical_thermal_displacements_percent_of_harmonic": 21, "four_phonon_percent_of_heat_carrying_phonons_scattering": 7, "tunnelling_percent_of_conductivity": 1}, "ground_state": {"method": "r²SCAN", "program": "dft", "energy_above_hull_meV_per_atom": 0, "magnetic_order": "antiferromagnetic"}, "notes_on_the_results": {"notes": ["The conductivity would be 9% higher without four-phonon scattering, and 4% lower in the relaxation-time approximation.", "Our own correction for the longest sound waves, which phono3py's mesh samples poorly, gives 10% of the conductivity.", "By the fitted force constants, the lowest optical mode at Γ is 69 cm⁻¹, moving the atoms mostly perpendicular to c, with 40% of its kinetic energy on Ba, 28% on As and 27% on Mn; and the lowest mode of the waves that double the cell, at Z, is 42 cm⁻¹, moving the atoms mostly perpendicular to c, with 48% of its kinetic energy on As, 39% on Mn and 13% on Ba.", "A separate calculation of its harmonic spectrum, by frozen waves, found no imaginary mode at its own wavevectors.", "The remaining notes are on the crystal's structure and ground state.", "Without a U, the gap in r²SCAN of a compound with moments on an open d shell can be several times too narrow."]}, "run_times": {"this_property": ["Drawing of randomly displaced supercells: 1 s on 4 vCPUs (Intel Xeon).", "r²SCAN single point, 94 runs (spin-polarised): from 10 s (24 atoms, 12 k-points) to 51 s (40 atoms, 3×3×3 k-mesh) on 16 vCPUs, summing to 31 min.", "PBEsol+U single point, 2 runs (8 atoms, spin-polarised): 11 s (64 k-points) and 21 s (216 k-points) on 4 vCPUs (AMD EPYC).", "PBEsol+U relaxation (8 atoms, 64 k-points, spin-polarised, 6 steps): 19 s on 4 vCPUs (AMD EPYC).", "PBEsol+U single point with band energies, 2 runs (8 atoms, 216 k-points, spin-polarised): 17 s (bands at 3 k-points) and 31 s (bands at 58 k-points) on 4 vCPUs (AMD EPYC).", "PBEsol+U DFPT permittivity and Born charges with their ground state (8 atoms, 128 k-points, 128-point k-mesh for the field's response in a reduced basis, 576-point k-mesh for the sum of the electric susceptibility, spin-polarised): 2.4 min on 16 vCPUs (AMD EPYC).", "phono3py and FourPhonon, phonon Boltzmann transport with three-phonon scattering and randomly sampled four-phonon processes, after a fit of force constants to given forces (8 atoms, 1,183 three-phonon q-points): 2.2 min on 16 vCPUs (AMD EPYC).", "Together these used 9.5 vCPU-hours."]}}